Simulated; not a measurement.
{"formula": "KTeI3", "space_group": "P1", "property": "Bader charges", "method": {"name": "r²SCAN+rVV10, with Bader's analysis of the density", "program": "our DFT code", "known_error": "In our tests on over 100 crystals, our DFT code's and VASP's mean charges of an element differed by 0.01 e in the median, and by about 0.3 e at most, in perchlorates, where our DFT code's match a calculation with all the electrons."}, "notes": ["Sites are numbered by element in the order of the structure's list, and are given only where an element's atoms differ by 0.05 e or more.", "A Bader charge is not an oxidation state: in a salt it's usually smaller, and in an alloy it also counts how the atoms share the space.", "Our own script averages the atoms' charges, and gives any maximum of the density on a bond between two like atoms of a non-metal or metalloid to those atoms.", "The values leave out spin–orbit coupling.", "The remaining notes are on the crystal's structure and ground state.", "The gap of a halide in r²SCAN+rVV10 is typically 25 to 35% too narrow, by our tests.", "With spin–orbit coupling a gap in r²SCAN+rVV10 is usually too narrow, so it needn't be nearer the real one than the gap without."], "caution": "The crystal's structure or ground state is in some doubt; see the notes after the results.", "structure": {"cell": {"a": 8.588, "b": 8.071, "c": 7.833, "alpha": 93.87, "beta": 115.5, "gamma": 112.87}, "sites": [["K", "1a", 0, 0, 0], ["K", "1a", -0.102, 0.4502, 0.3783], ["Te", "1a", 0.4031, 0.2739, 0.7255], ["Te", "1a", 0.6889, 0.2009, 0.665], ["I", "1a", 0.2556, 0.8957, 0.4384], ["I", "1a", 0.0347, 0.5489, 0.8861], ["I", "1a", 0.319, 0.434, 0.3885], ["I", "1a", 0.4503, 1.0759, 1.0361], ["I", "1a", 0.6104, 0.6263, 1.0173], ["I", "1a", 0.8584, 1.0002, 0.5079]], "relaxed_in": "r²SCAN+rVV10", "starting_structure": "a calculated one from the Alexandria database"}, "values": {"mean_charges_e": {"K": 0.85, "Te": 0.42, "I": -0.42}, "charges_of_unlike_sites_e": {"Te1": 0.58, "Te2": 0.26, "I1": -0.4, "I2": -0.38, "I3": -0.45, "I4": -0.46, "I5": -0.35, "I6": -0.51}, "mean_basin_volumes_Å3": {"K": 23.9, "Te": 33.1, "I": 52.0}}, "ground_state": {"method": "r²SCAN+rVV10", "program": "our DFT code", "energy_above_hull_meV_per_atom": 73, "magnetic_order": "none"}, "notes_on_the_results": {"notes": ["The remaining notes are on the crystal's structure and ground state.", "The crystal's relaxation moved far from the starting structure."]}, "run_times": {"this_property": ["Our DFT code, r²SCAN+rVV10 single point with Bader charges (10 atoms, 100 k-points): 36 s on 16 vCPUs (Intel Xeon)."]}}